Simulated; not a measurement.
{"formula": "C14H10ClN3S2", "space_group": "P2_1", "property": "spin–orbit splittings at the band edges", "method": {"name": "r²SCAN with spin–orbit coupling", "program": "dft", "known_error": "In our tests on 11 semiconductors with no atom heavier than tellurium, r²SCAN's split-off energies were typically 5% under the measured ones (in Carrier and Wei, arXiv:cond-mat/0403409), while its gaps are usually too narrow, and its spin splittings have had only one test against measurement (Sakano et al., arXiv:1205.3005)."}, "notes": ["The bands, and so the gap, were made self-consistent with spin–orbit coupling, with no atom moved.", "Coordinates of k are in the reciprocal axes of the conventional cell.", "The remaining notes are on the crystal's structure and ground state.", "In a crystal of molecules, the gap in r²SCAN+rVV10 was typically 35 to 45% narrower than by G₀W₀ in our tests."], "structure": {"cell": {"a": 5.589, "b": 9.035, "c": 13.272, "beta": 95.84}, "sites": [["C", "2a", -0.0082, 0, 0.0274], ["C", "2a", 0.0665, 0.5189, 0.0759], ["C", "2a", 0.0502, 0.8811, 0.2433], ["C", "2a", 0.0692, 0.9505, 0.8554], ["C", "2a", 0.1854, 0.9118, 0.0651], ["C", "2a", 0.2542, 0.8961, 0.1768], ["C", "2a", 0.2647, 0.8639, 0.8908], ["C", "2a", 0.2708, 0.6948, 0.6029], ["C", "2a", 0.3152, 0.1619, 0.5688], ["C", "2a", 0.3215, 0.8458, -0.0056], ["C", "2a", 0.3614, 0.5221, 0.398], ["C", "2a", 0.3946, 0.0316, 0.3483], ["C", "2a", 0.4607, 0.6036, 0.578], ["C", "2a", 0.4705, 0.5496, 0.3122], ["H", "2a", -0.0321, 0.7713, 0.2386], ["H", "2a", 0.0282, 0.9649, 0.7744], ["H", "2a", 0.0896, 0.4644, 0.7731], ["H", "2a", 0.1142, 0.556, 0.9202], ["H", "2a", 0.2192, 0.5872, 0.102], ["H", "2a", 0.1802, 0.2254, 0.5235], ["H", "2a", 0.2028, 0.4601, 0.4116], ["H", "2a", 0.3738, 0.8111, 0.8385], ["H", "2a", 0.381, 0.8051, 0.1923], ["H", "2a", 0.419, 0.5091, 0.2367], ["N", "2a", 0.1117, 0.7684, 0.6229], ["N", "2a", 0.3288, 0.1367, 0.6665], ["N", "2a", 0.4979, 0.0936, 0.5255], ["S", "2a", 0.1763, 0.9048, 0.374], ["S", "2a", 0.4189, 0.0645, 0.2213], ["Cl", "2a", 0.4286, 0.238, 0.9658]], "relaxed_in": "r²SCAN+rVV10", "starting_structure": "a measured one from the Crystallography Open Database"}, "values": {"r²SCAN_gap_without_the_coupling_eV": 3.07, "r²SCAN_gap_with_the_coupling_eV": 3.07, "valence_top_at": "near k = (0.42, 0, 0.17)", "conduction_bottom_at": "zone-boundary point k = (0.5, 0, 0)", "valence_spin_splitting_meV": 0, "conduction_spin_splitting_meV": 0, "conduction_spin_splitting_coefficient_α_eV_Å": "under 0.05"}, "ground_state": {"method": "r²SCAN+rVV10", "program": "dft", "energy_above_hull_meV_per_atom": 318, "magnetic_order": "none"}, "notes_on_the_results": {"notes": ["Without the coupling, neither edge is a threefold level that lies clear of the other bands, so no split-off energy is given.", "Spins at the valence edge: the band's two branches lie within 1 meV of each other. The edge lies 0.117 Å⁻¹ from the zone-boundary point k = (0.5, 0, 0), where time reversal makes them meet, and 9.6 meV higher than the band there. That is more than the splitting, so the edge has been moved by something else, and no linear coefficient describes it.", "Spins at the conduction edge: the band's two branches lie within 1 meV of each other. Near the zone-boundary point k = (0.5, 0, 0) they have no splitting that is linear in k, or one with a coefficient under 0.05 eV Å.", "The remaining notes are on the crystal's structure and ground state.", "Its volume ends 6% smaller than in the measured structure from which it began. The calculation leaves out thermal and zero-point expansion."]}, "run_times": {"this_property": ["r²SCAN single point, 2 runs (60 atoms): 13 s (16 k-points) and 17 s (60 k-points) on 16 vCPUs (Intel Xeon).", "r²SCAN single point with band energies, 3 runs (60 atoms, 16 k-points): from 14 s (bands at 20 k-points) to 49 s (bands at 64 k-points) on 16 vCPUs (Intel Xeon), summing to 87 s.", "r²SCAN+SOC single point with band energies (60 atoms, 16 k-points, with a search for the band edges over many further k-points): 5.3 min on 16 vCPUs (Intel Xeon).", "Together these used 1.9 vCPU-hours."]}}